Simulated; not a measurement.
{"formula": "Pr2Mo2C3", "space_group": "P2_1/c", "property": "Bader charges", "method": {"name": "r²SCAN, with Bader's analysis of the density", "program": "our DFT code", "known_error": "In our tests on ten compounds of lanthanides with 4f in the core, our DFT code's charge on the lanthanide was 0.03 to 0.08 e higher than VASP's, and no other element's differed by more."}, "notes": ["Sites are numbered by element in the order of the structure's list, and are given only where an element's atoms differ by 0.05 e or more.", "A Bader charge is not an oxidation state: in a salt it's usually smaller, and in an alloy it also counts how the atoms share the space.", "Our own script averages the atoms' charges, and gives any maximum of the density on a bond between two like atoms of a non-metal or metalloid to those atoms.", "Electrons between the atoms, as in an electride, count as an atom's unless the density has a maximum there.", "The remaining notes are on the crystal's structure and ground state.", "Pr is calculated as trivalent, with its 4f electrons held in the core, so their moment and levels are left out. Its PAW file is pslibrary's, regenerated with an added f projector that was set by agreement with VASP."], "structure": {"cell": {"a": 5.99, "b": 6.707, "c": 12.087, "beta": 112.03}, "sites": [["Pr", "4e", 0.185, 0.217, 0.0905], ["Pr", "4e", 0.2287, 0.0013, 0.3633], ["Mo", "4e", 0.32, 0.0052, 0.8809], ["Mo", "4e", 0.323, 0.7451, 0.1584], ["C", "4e", 0.0045, 0.1271, 0.859], ["C", "4e", 0.4377, 0.7159, 0.5114], ["C", "4e", 0.4659, 0.0126, 0.748]], "relaxed_in": "r²SCAN", "starting_structure": "a measured one from the Crystallography Open Database"}, "values": {"mean_charges_e": {"Pr": 1.46, "Mo": 0.98, "C": -1.63}, "charges_of_unlike_sites_e": {"Mo1": 1.06, "Mo2": 0.9}, "mean_basin_volumes_Å3": {"Pr": 20.0, "Mo": 15.5, "C": 13.9}}, "ground_state": {"method": "r²SCAN", "program": "our DFT code", "energy_above_hull_meV_per_atom": 0, "magnetic_order_without_4f_moments": "none"}, "run_times": {"this_property": ["Our DFT code, r²SCAN single point with Bader charges (28 atoms, 192 k-points): 54 s on 16 vCPUs (AMD EPYC)."]}}